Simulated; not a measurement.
{"formula": "Pd6CuSn", "space_group": "P4/mmm", "property": "plasma frequency and Fermi velocity", "method": {"name": "r²SCAN", "program": "The DFT code and BoltzTraP2 26.3.1", "known_error": "In our tests on 28 metals, its plasma frequencies missed the measured ones by 13% in the median and were mostly too high, most of all in the magnets Fe and FeSn, at 1.7 and 2.6 times the measured."}, "notes": ["BoltzTraP2 interpolated the bands from 7212 irreducible k-points. The sums over the Fermi surface are at 300 K, without spin–orbit coupling. The plasma frequency is Drude's, unscreened. All electrons are taken to have one mean free path λ, which isn't calculated. Correlations that make electrons heavier are left out."], "values": {"plasma_frequency_eV": 4.9, "rms_fermi_velocity_1e5_m_per_s": 4.06, "resistivity_times_mean_free_path_1e-16_ohm_m2": 9.78, "lowest_plasma_frequency_eV": 4.78, "highest_plasma_frequency_eV": 5.13, "resistivity_times_mean_free_path_along_best_axis_1e-16_ohm_m2": 8.61, "resistivity_times_mean_free_path_along_worst_axis_1e-16_ohm_m2": 10.5}, "structure": {"cell": {"a": 4.004, "c": 7.533}, "sites": [["Pd", "1a", 0, 0, 0], ["Pd", "1b", 0, 0, 0.5], ["Pd", "4i", 0, 0.5, 0.2418], ["Cu", "1c", 0.5, 0.5, 0], ["Sn", "1d", 0.5, 0.5, 0.5]], "relaxed_in": "r²SCAN", "starting_structure": "a calculated one from the Alexandria database"}, "ground_state": {"method": "r²SCAN", "program": "dft", "energy_above_hull_meV_per_atom": 42, "magnetic_order": "none"}, "notes_on_the_results": {"notes": ["The plasma frequency is 4.78 eV in the ab plane and 5.13 along c, with a root mean square of 4.90. On their own k-mesh, these sums have 0.84 states per eV and atom at the Fermi level.", "The resistivity times λ is 10.5 × 10⁻¹⁶ Ω m² in the ab plane and 8.61 along c, with a harmonic mean of 9.78."]}, "run_times": {"this_property": ["r²SCAN single point with band energies, 2 runs (8 atoms, 384 k-points): 13 s (bands at 72 k-points) and 18 s (bands at 168 k-points) on 4 vCPUs (AMD EPYC).", "r²SCAN single point with band energies, 17 runs (8 atoms, 384 k-points): from 10 s (bands at 405 k-points) to 24 s (bands at 1,031 k-points) on 16 vCPUs, summing to 4.3 min.", "BoltzTraP2, band interpolation and Boltzmann transport, 5 runs (8 atoms, 7 bands): from 6 s (72 irreducible k-points) to 50 s (2,601 irreducible k-points) on 4 vCPUs (AMD EPYC), summing to 80 s.", "BoltzTraP2, band interpolation and Boltzmann transport (8 atoms, 7 bands, 7,212 irreducible k-points): 4.0 min on 32 vCPUs (Intel Xeon).", "Together these used 3.4 vCPU-hours."]}}